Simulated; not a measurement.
{"formula": "C3H4KN7O", "space_group": "P2_1", "property": "one free layer's structure and bands, and the energy to peel it off the crystal", "method": {"name": "r²SCAN+rVV10, with HSE06 for the gap that is marked so", "program": "dft", "known_error": "In our tests its exfoliation energies lay within the wide scatter of measurements for three crystals and 35% under the one measurement for a fourth, the gaps of 11 monolayers were on average a fifth narrower than tunnelling spectra give on a substrate (which itself narrows them), and the ionisation energies of three dichalcogenides were within 0.15 eV of the usual values on a substrate, so that with the narrow gaps their affinities came out 0.4 to 0.6 eV too large, while wide-gap BN's ionisation energy was 1.5 eV too small. Those tests were all without HSE06."}, "notes": ["The layers touch through hydrogen atoms and may be held by hydrogen bonds, which hold none of the crystals in our tests.", "X lies along the layer's a, and Y along its b.", "The layer's values leave out spin–orbit coupling.", "The shortest contact between the crystal's layers is N–H.", "The layer was relaxed with about 14 Å of vacuum between its images, keeping its symmetry, and wasn't tested for distortions or unstable vibrations. Its cell is converged to about 0.3% by its stress, with any steps made between relaxations in fixed cells.", "The space group and the ground state are the bulk crystal's, as are the sizes of the errors in the later notes, though their warnings about the method hold for the layer too.", "The remaining notes are on the crystal's structure and ground state.", "The gap in r²SCAN+rVV10 is typically 20 to 30% too narrow, by our tests."], "caution": "Some of these results are doubtful; see the notes after them.", "values": {"exfoliation_energy_meV_per_Å2": 49.3, "exfoliation_energy_meV_per_atom": 69, "exfoliation_energy_without_relaxing_the_layer_meV_per_Å2": 65.9, "layer_band_gap_eV": 4.3, "layer_gap_is_direct": true, "layer_valence_top_at": "X", "layer_conduction_bottom_at": "X", "layer_band_gap_hse06_eV": 5.2, "layer_ionisation_energy_eV": 6.27, "layer_electron_affinity_eV": 1.97, "layer_magnetic_order": "none", "layer_thickness_between_outermost_nuclei_Å": 7.83, "layer_strain_when_freed_percent": {"least": -2.7, "greatest": 0.4}, "layer_spacing_in_the_crystal_Å": 7.57, "shortest_contact_between_layers_Å": 1.72}, "structure": {"free_layer": {"layer_group_in_its_standard_setting": "p2_111", "cell": {"a": 3.624, "b": 12.029, "gamma": 90.0}, "columns": ["element", "x", "y", "height_Å"], "atoms": [["K", 0.9313, 0.5017, -1.28], ["K", 0.0687, 0.0017, 1.28], ["C", 0.6107, 0.8732, -1.678], ["C", 0.7625, 0.2148, -0.942], ["C", 0.3875, 0.7593, -0.285], ["C", 0.6125, 0.2594, 0.285], ["C", 0.2375, 0.7148, 0.942], ["C", 0.3893, 0.3732, 1.678], ["O", 0.421, 0.4432, -3.276], ["O", 0.579, 0.9432, 3.276], ["N", 0.9444, 0.2013, -2.953], ["N", 0.0178, 0.1075, -2.339], ["N", 0.544, 0.776, -2.285], ["N", 0.7839, 0.2712, -2.092], ["N", 0.4016, 0.7009, -1.415], ["N", 0.9074, 0.1135, -1.061], ["N", 0.516, 0.8656, -0.404], ["N", 0.484, 0.3656, 0.404], ["N", 0.0926, 0.6135, 1.061], ["N", 0.5984, 0.2009, 1.415], ["N", 0.2161, 0.7712, 2.092], ["N", 0.456, 0.276, 2.285], ["N", 0.9822, 0.6075, 2.339], ["N", 0.0556, 0.7013, 2.953], ["H", 0.2444, 0.4155, -3.913], ["H", 0.5911, 0.7541, -3.242], ["H", 0.5347, 0.3744, -2.907], ["H", 0.7242, 0.9456, -2.173], ["H", 0.2758, 0.4456, 2.173], ["H", 0.4653, 0.8744, 2.907], ["H", 0.4089, 0.2541, 3.242], ["H", 0.7556, 0.9155, 3.913]], "relaxed_in": "r²SCAN+rVV10"}, "bulk_crystal": {"cell": {"a": 3.61, "b": 12.369, "c": 7.589, "beta": 94.21}, "sites": [["K", "2a", 0.0134, 0, 0.165], ["C", "2a", 0.2068, 0.7942, 0.8429], ["C", "2a", 0.3597, 0.142, 0.8106], ["C", "2a", 0.3934, 0.7506, 0.0027], ["O", "2a", 0.4762, 0.5459, 0.5735], ["N", "2a", 0.038, 0.3092, 0.4167], ["N", "2a", 0.0788, 0.4017, 0.3354], ["N", "2a", 0.0725, 0.895, 0.8292], ["N", "2a", 0.1398, 0.739, 0.6923], ["N", "2a", 0.3669, 0.2399, 0.738], ["N", "2a", 0.4906, 0.6449, 0.024], ["N", "2a", 0.4778, 0.8116, 0.1445], ["H", "2a", 0.2544, 0.2661, 0.6133], ["H", "2a", 0.2491, 0.0714, 0.7418], ["H", "2a", 0.3308, 0.5062, 0.4805], ["H", "2a", 0.3495, 0.6145, 0.5917]], "relaxed_in": "r²SCAN+rVV10", "starting_structure": "a measured one from the Crystallography Open Database"}}, "ground_state": {"method": "r²SCAN+rVV10", "program": "dft", "energy_above_hull_meV_per_atom": 187, "magnetic_order": "none"}, "notes_on_the_results": {"notes": ["The layer changes its shape when it's freed, with atoms moving by up to 1.6 Å.", "In the search for a better stacking of the layers, at least one stacking formed or broke a bond as its atoms relaxed, and is counted as it was before that.", "Where the edges lie is less sure than the gap, since other valleys may come close.", "In HSE06, by the DFT code, at the same positions and without spin–orbit coupling, the layer's gap is 5.20 eV, direct or nearly so. The crystal's gap in HSE06 is 5.26 eV."]}, "run_times": {"this_property": ["r²SCAN+rVV10 single point, 19 runs (32 atoms): from 9 s to 20 s (both of those: 56 k-points) on 16 vCPUs, summing to 4.2 min.", "r²SCAN+rVV10 relaxation in a fixed cell, 10 runs (32 atoms): from 28 s (14 k-points, cell with vacuum, 8 steps) to 75 s (56 k-points, 24 steps) on 16 vCPUs, summing to 7.2 min.", "r²SCAN+rVV10 single point with band energies, 2 runs (32 atoms, 14 k-points, cell with vacuum): 21 s (bands at 12 k-points) and 49 s (bands at 53 k-points) on 16 vCPUs (AMD EPYC).", "HSE06 single point with band energies (32 atoms, 6 k-points, bands at 2 k-points, cell with vacuum): 32 s on 32 vCPUs (AMD EPYC).", "HSE06 single point with band energies (32 atoms, 20 k-points, bands at 2 k-points): 34 s on 16 vCPUs (AMD EPYC).", "Together these used 3.8 vCPU-hours."]}}